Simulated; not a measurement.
{"formula": "SbNS2Cl8", "space_group": "P2_1/c", "property": "electric field gradients and quadrupole couplings", "method": {"name": "r²SCAN+rVV10", "program": "dft", "known_error": "In our tests on 74 crystals, 83 quadrupole couplings of various elements lay typically 10% from the measured ones, and within 25% four times in five, though small ones can be far off."}, "notes": ["The gradients are for atoms at rest. Vzz is the tensor's principal value of largest size. A coupling is the size of eQVzz/h, for the isotope's tabulated quadrupole moment Q (Stone, IAEA, INDC(NDS)-0833, 2021). A site's number counts its element's sites in the structure's order.", "Spin–orbit coupling is left out, which can move the gradients at and beside Sb. In our tests it moved some heavy elements' by next to nothing, and Bi's in Bi₂Se₃ by over half.", "The remaining notes are on the crystal's structure and ground state.", "In a crystal of molecules, the gap in r²SCAN+rVV10 was typically 35 to 45% narrower than by G₀W₀ in our tests."], "caution": "Some of these results are doubtful; see the notes after them.", "structure": {"cell": {"a": 7.212, "b": 11.131, "c": 15.762, "beta": 98.3}, "sites": [["Sb", "4e", 0.2506, 0.1975, 0.3485], ["N", "4e", 0.2303, 0.7128, 0.9405], ["S", "4e", 0.2006, 0.7197, 0.5225], ["S", "4e", 0.2776, 0.7116, 0.8485], ["Cl", "4e", 0.0187, 0.1469, 0.8225], ["Cl", "4e", 0.0221, 0.0587, 0.3839], ["Cl", "4e", 0.1909, 0.1382, 0.2019], ["Cl", "4e", 0.2371, 0.541, 0.5077], ["Cl", "4e", 0.3072, 0.2401, 0.9965], ["Cl", "4e", 0.3159, 0.6205, 0.3085], ["Cl", "4e", 0.4761, 0.1581, 0.8127], ["Cl", "4e", 0.4925, 0.0516, 0.3793]], "relaxed_in": "r²SCAN+rVV10", "starting_structure": "a calculated one from the Materials Project"}, "values": {"sites": {"Sb": {"Vzz_1e21_V_per_m2": -0.48, "asymmetry": 0.77, "isotope": "121Sb", "quadrupole_coupling_size_MHz": 6.32, "highest_NQR_line_MHz": 1.74}, "N": {"Vzz_1e21_V_per_m2": -8.06, "asymmetry": 0.06, "isotope": "14N", "quadrupole_coupling_size_MHz": 3.99, "highest_NQR_line_MHz": 3.05}, "S1": {"Vzz_1e21_V_per_m2": 20.3, "asymmetry": 0.88, "isotope": "33S", "quadrupole_coupling_size_MHz": 34.1, "highest_NQR_line_MHz": 19.1}, "S2": {"Vzz_1e21_V_per_m2": 20.2, "asymmetry": 0.82, "isotope": "33S", "quadrupole_coupling_size_MHz": 33.9, "highest_NQR_line_MHz": 18.8}, "Cl1": {"Vzz_1e21_V_per_m2": 23.5, "asymmetry": 0.04, "Vzz_axis": "towards a neighbouring Sb", "isotope": "35Cl", "quadrupole_coupling_size_MHz": 46.5, "highest_NQR_line_MHz": 23.2}, "Cl2": {"Vzz_1e21_V_per_m2": 25.0, "asymmetry": 0.11, "Vzz_axis": "towards a neighbouring Sb", "isotope": "35Cl", "quadrupole_coupling_size_MHz": 49.5, "highest_NQR_line_MHz": 24.8}, "Cl3": {"Vzz_1e21_V_per_m2": 25.6, "asymmetry": 0.05, "Vzz_axis": "towards a neighbouring Sb", "isotope": "35Cl", "quadrupole_coupling_size_MHz": 50.5, "highest_NQR_line_MHz": 25.2}, "Cl4": {"Vzz_1e21_V_per_m2": 36.5, "asymmetry": 0.04, "Vzz_axis": "towards a neighbouring S", "isotope": "35Cl", "quadrupole_coupling_size_MHz": 72.2, "highest_NQR_line_MHz": 36.1}, "Cl5": {"Vzz_1e21_V_per_m2": 23.6, "asymmetry": 0.03, "Vzz_axis": "towards a neighbouring Sb", "isotope": "35Cl", "quadrupole_coupling_size_MHz": 46.6, "highest_NQR_line_MHz": 23.3}, "Cl6": {"Vzz_1e21_V_per_m2": 36.7, "asymmetry": 0.07, "Vzz_axis": "towards a neighbouring S", "isotope": "35Cl", "quadrupole_coupling_size_MHz": 72.5, "highest_NQR_line_MHz": 36.3}, "Cl7": {"Vzz_1e21_V_per_m2": 23.5, "asymmetry": 0.04, "Vzz_axis": "towards a neighbouring Sb", "isotope": "35Cl", "quadrupole_coupling_size_MHz": 46.3, "highest_NQR_line_MHz": 23.2}, "Cl8": {"Vzz_1e21_V_per_m2": 25.1, "asymmetry": 0.09, "Vzz_axis": "towards a neighbouring Sb", "isotope": "35Cl", "quadrupole_coupling_size_MHz": 49.5, "highest_NQR_line_MHz": 24.8}}}, "ground_state": {"method": "r²SCAN+rVV10", "program": "dft", "energy_above_hull_meV_per_atom": 39, "magnetic_order": "none"}, "notes_on_the_results": {"notes": ["By Löwdin's projections, Cl3's p orbital along the axis of Vzz holds 1.51 electrons, and the two across it 1.95 each on average; Cl4's p orbital along the axis of Vzz holds 1.27 electrons, and the two across it 1.92 each on average; Cl6's p orbital along the axis of Vzz holds 1.26 electrons, and the two across it 1.91 each on average. These counts move charge from anions to cations, so they compare only between sites with like neighbours, and to about 0.03 electron. In our tests such counts followed large changes of a gradient, but not always those of about 10%.", "Where the asymmetry is near 1, Vzz's sign and axis say little."]}, "run_times": {"this_property": ["r²SCAN+rVV10 single point with electric field gradients (48 atoms, 36 k-points): 17 s on 16 vCPUs (AMD EPYC).", "r²SCAN+rVV10 single point (48 atoms, 36 k-points): 90 s on 16 vCPUs (Intel Xeon).", "Together these used 29 vCPU-minutes."]}}